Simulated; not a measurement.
{"title": "H* + H* → H₂(g), at two neighbouring top atoms (Al–H and Ga–H) on H-covered GaN(0001)", "sort": "recombinative desorption", "process": "epitaxy on GaN from the vapour, or its doping, pretreatment or contamination", "equation": "H* + H* → H₂(g)", "surface": "H-covered GaN(0001): the face that ends in Ga. Three top atoms in four bear H. The site is two neighbouring top atoms (Al and Ga), which each bear H. In the equation, * marks a group on the surface.", "series": [{"series": "recombinative desorption, as the site's atoms change (reaction: H* + H* → H₂(g); crystal: GaN; face: (0001); cover of the other sites: H; site: two neighbouring top atoms)", "what_changes": "the site's atoms", "here": "at two neighbouring top atoms (Al–H and Ga–H), with one top atom in four uncovered"}, {"series": "recombinative desorption, as the reaction changes (crystal: GaN; face: (0001); cover of the other sites: H; site: two neighbouring top atoms; site's atoms: Al and Ga)", "what_changes": "the reaction", "here": "H* + H* → H₂(g), at two neighbouring top atoms (Al–H and Ga–H), with one top atom in four uncovered"}], "method": {"slab": "The slab has 8 atomic layers, and was built at the bulk's r²SCAN+rVV10 lattice constants. Its lowest two layers are held, as is the underside's ending of H on three dangling bonds in four and BF₃ on the fourth. The top's reconstruction and cover were chosen, and weren't tested against others. For this record DFT relaxed all but the 45 held atoms of the slab's 126 (AlGa₄₇B₃N₄₈H₁₈F₉), in a periodic cell of 11.01 by 11.01 Å at 120° (1.05 nm²) that is 25 Å high.", "dft": "Plane-wave PAW DFT in our DFT code, with a cutoff of 570 eV (around which the plane waves fade out), a 2×2 mesh of k-points shifted from Γ by 0.5 and 0.5 of a step, Gaussian smearing of 0.02 eV and a dipole correction. Each gas is one molecule in a box, at the same cutoff. Structures were converged on r²SCAN+rVV10's own forces, to 0.03 eV/Å unless a doubt says otherwise, by our optimiser, in which a learned potential only chooses the next point. Each energy is then a single point with a search for lower electronic states, magnetic ones included. The values in HSE06-D3(BJ), rev-vdW-DF2 and RPBE are such single points on r²SCAN+rVV10's structures, and not those methods' own minima or saddles. RPBE has no dispersion term, so can put a state that dispersion binds, as it does a large adsorbed molecule, far too high.", "search": "Paths were searched with the potential PET-MAD (PET-MAD-S 1.6, learned from r²SCAN without spin), with D3(BJ) added. From 1 choice of reacting atoms it relaxed 95 poses with the bonds half made, tried to climb from 1 of them to saddles, and drove the bonds from 10 other starts, and found 11 paths, repeats included. One of the lowest paths was then tried in DFT. Each saddle has a negative curvature in DFT, and was followed down on both sides. A lower path, or another reaction altogether, may exist.", "zero_point_terms": "They are harmonic, from the vibrations of 9 atoms at and around the reacting bonds, with all the others held. Each is for r²SCAN+rVV10's own states, and needn't suit a method whose value is between others."}, "known_errors": ["This sort of step missed our check against measurements. Against 6 measured barriers to the desorption of H₂ from Si, Ge and diamond, and of HCl and HBr from Ge, with zero-point terms added and the lowest of our mechanisms for each, r²SCAN+rVV10 was off by 0.33 eV on average (15% of their mean size), and too high in 4. On the same structures the error was 0.34 eV (15%) in HSE06-D3(BJ), 0.43 eV (19%) in rev-vdW-DF2, 0.49 eV (21%) in RPBE. Of 8 differences over 0.3 eV between those cases, r²SCAN+rVV10 had the right sign in 8, and was off by 0.63 eV (39%) on average. Most of the references rest on desorption peaks with an assumed prefactor, and are uncertain by about 15%. The largest misses, on diamond, are each for one mechanism. ", "In 94 random steps of this kind, a second search with two to four times the tries found a path more than 0.1 eV lower, or one with no barrier, in 6, where barriers averaged 1.0 eV. Six slower ones hadn't ended, and neither search can find a mechanism that wasn't among its routes.", "On our structures, mostly of non-metals, VASP's single points repeated 133 of r²SCAN+rVV10's barriers to 0.008 eV on average (1% of their mean size), and 159 reaction energies to 0.012 eV (1%). A finer k-mesh moved such values by under 0.01 eV on average (under 1%), and by 0.17 eV at most.", "Energies are electronic ones, extrapolated to no smearing, with no zero-point, thermal or entropy terms and no spin–orbit coupling. They hold for this slab and coverage, and the slab's size wasn't varied for this case."], "reacting_bonds": {"site_and_mechanism": "the two groups join and leave", "bonds_to_form": ["H125–H126"], "bonds_to_break": ["Al6–H125", "Ga3–H126"]}, "outcome": "One saddle was found on the path. The path's largest rise is from the surface before the step to the products apart.", "values": [{"quantity": "barrier", "definition": "The energy of the saddle less that of the surface before the step.", "eV": {"r²SCAN+rVV10": 2.03, "HSE06-D3(BJ)": 2.09, "rev-vdW-DF2": 1.77, "RPBE": 1.78}, "agreement": "The slab's 3 methods with dispersion span 0.32 eV, or 16% of r²SCAN+rVV10's value.", "zero_point_term_to_add_eV": {"r²SCAN+rVV10": -0.03}}, {"quantity": "reverse barrier", "definition": "The energy of the saddle less that of the path's end.", "eV": {"r²SCAN+rVV10": 0.01, "HSE06-D3(BJ)": 0.01, "rev-vdW-DF2": 0.02, "RPBE": 0.03}, "agreement": "The slab's 3 methods with dispersion span 0.01 eV.", "zero_point_term_to_add_eV": {"r²SCAN+rVV10": -0.01}}, {"quantity": "largest rise", "definition": "Each method's own largest rise from one state to a later one, between the reactants and the products, among the states that it calculated. In r²SCAN+rVV10 it's from the surface before the step to the products apart.", "eV": {"r²SCAN+rVV10": 2.35, "HSE06-D3(BJ)": 2.44, "rev-vdW-DF2": 1.98, "RPBE": 1.79}, "agreement": "The slab's 3 methods with dispersion span 0.46 eV, or 20% of r²SCAN+rVV10's value.", "zero_point_term_to_add_eV": {"r²SCAN+rVV10": -0.14}}, {"quantity": "reaction energy", "definition": "The energy of the products apart less that of the surface before the step. It's negative where the step releases energy. The surface after is the lowest of 2 relaxed forms.", "eV": {"r²SCAN+rVV10": 2.35, "HSE06-D3(BJ)": 2.44, "rev-vdW-DF2": 1.98, "RPBE": 1.79}, "agreement": "The slab's 3 methods with dispersion agree on the sign, and span 0.46 eV, or 20% of r²SCAN+rVV10's value. RPBE, without dispersion, has the same sign as r²SCAN+rVV10.", "zero_point_term_to_add_eV": {"r²SCAN+rVV10": -0.14}}, {"quantity": "reaction energy before anything leaves", "definition": "The energy of the path's end less that of the surface before the step.", "eV": {"r²SCAN+rVV10": 2.03, "HSE06-D3(BJ)": 2.08, "rev-vdW-DF2": 1.75, "RPBE": 1.75}, "agreement": "The slab's 3 methods with dispersion agree on the sign, and span 0.33 eV, or 16% of r²SCAN+rVV10's value. RPBE, without dispersion, has the same sign as r²SCAN+rVV10.", "zero_point_term_to_add_eV": {"r²SCAN+rVV10": -0.02}}, {"quantity": "desorption energy of what leaves", "definition": "The energy of the products apart less that of the path's end. It includes the surface's relaxation afterwards, and no barrier to it was searched for.", "eV": {"r²SCAN+rVV10": 0.32, "HSE06-D3(BJ)": 0.36, "rev-vdW-DF2": 0.22, "RPBE": 0.04}, "agreement": "The slab's 3 methods with dispersion agree on the sign, and span 0.14 eV, or 44% of r²SCAN+rVV10's value. RPBE, without dispersion, has the same sign as r²SCAN+rVV10.", "zero_point_term_to_add_eV": {"r²SCAN+rVV10": -0.13}}], "rate_constants": {"about": "log₁₀ of rates in s⁻¹ over one saddle at one site, by harmonic transition-state theory. Each takes its method's energies, and r²SCAN+rVV10's quantum vibrations of the atoms that the zero-point terms cover, with those under 50 cm⁻¹ raised to that. The spread is that of the methods with dispersion. It isn't the whole error, since tunnelling, other paths, anharmonic motion and the other atoms' entropy are left out. None is given where a barrier is too low for the theory, or from a molecule that the method binds by under 3kT. They haven't been checked against measurements, and aren't rates of growth or etching.", "tables": [{"of": "From the surface before the step over the saddle. The products lie above this saddle, so the whole step can be far slower.", "rates": [{"celsius": 700, "log10_per_second": {"r²SCAN+rVV10": 3.2, "HSE06-D3(BJ)": 2.9, "rev-vdW-DF2": 4.5, "RPBE": 4.5}, "spread_in_decades": 1.6}, {"celsius": 900, "log10_per_second": {"r²SCAN+rVV10": 5.0, "HSE06-D3(BJ)": 4.7, "rev-vdW-DF2": 6.1, "RPBE": 6.1}, "spread_in_decades": 1.4}, {"celsius": 1100, "log10_per_second": {"r²SCAN+rVV10": 6.3, "HSE06-D3(BJ)": 6.1, "rev-vdW-DF2": 7.2, "RPBE": 7.2}, "spread_in_decades": 1.1}]}]}, "states": {"about": "All of these are r²SCAN+rVV10's, unless a key names another method. An atom's number is its place in the cell, and a bonded neighbour is any atom within about 1.3 times the sum of the covalent radii, which at a saddle can be a mere contact. Energies count from the surface before the step, with any arriving gas far away. An imaginary wavenumber is from DFT's curvature along a direction that the optimiser's model gave, so its size is a lower limit. Stiff vibrations are the harmonic ones above 1300 cm⁻¹, of the atoms around the reacting bonds alone. A slab's gap and edges are those of the whole thin slab at its k-points, surface states and underside included, so they aren't the material's own. Those points omit Γ, so they can overstate even the slab's gap, and serve only to compare states. Where a molecule has no bound empty level, its LUMO is a state of its box. The dipole is the whole cell's, and is positive where its positive end is on top.", "in_order": [{"state": "the surface before the step", "is": "a minimum", "energy_eV": 0.0, "lengths_Å": {"H125–H126": 3.18, "Al6–H125": 1.59, "Ga3–H126": 1.55}, "stiff_vibrations_per_cm": [1900, 2001], "bonded_neighbours_Å": {"Ga3": "H126 1.55, N17 1.97, N13 1.99, N15 1.99", "Al6": "H125 1.59, N17 1.90, N16 1.92, N20 1.92", "H125": "Al6 1.59", "H126": "Ga3 1.55"}, "bader_charges_e": {"Ga3": 1.49, "Al6": 2.44, "H125": -0.76, "H126": -0.36}, "gap_eV": {"r²SCAN+rVV10": 3.27, "HSE06-D3(BJ)": 4.17}, "band_edges_from_the_vacuum_eV": {"r²SCAN+rVV10": {"highest_filled": -7.28, "lowest_empty": -4.01}, "HSE06-D3(BJ)": {"highest_filled": -7.8, "lowest_empty": -3.63}}, "dipole_e_Å": 0.57}, {"state": "the path's start", "is": "a minimum", "energy_eV": 0.0, "lengths_Å": {"H125–H126": 3.18, "Al6–H125": 1.59, "Ga3–H126": 1.55}}, {"state": "the saddle", "is": "a saddle", "energy_eV": 2.03, "lengths_Å": {"H125–H126": 0.8, "Al6–H125": 1.96, "Ga3–H126": 2.48}, "angles_deg": {"Al6–H125–H126": 87, "Ga3–H126–H125": 156}, "imaginary_wavenumber_per_cm": 161, "stiff_vibrations_per_cm": [3326], "bonded_neighbours_Å": {"Ga3": "N13 2.13, N15 2.15, N17 2.16", "Al6": "N17 1.81, N16 1.85, N20 1.86, H125 1.96", "H125": "H126 0.80, Al6 1.96", "H126": "H125 0.80"}, "bader_charges_e": {"Ga3": 0.69, "Al6": 2.47, "H125": -0.2, "H126": 0.07}, "gap_eV": {"r²SCAN+rVV10": 1.28, "HSE06-D3(BJ)": 1.81}, "dipole_e_Å": 0.73}, {"state": "the path's end", "is": "a minimum", "energy_eV": 2.03, "lengths_Å": {"H125–H126": 0.77, "Al6–H125": 2.07, "Ga3–H126": 2.85}, "stiff_vibrations_per_cm": [3875], "bonded_neighbours_Å": {"Ga3": "N13 2.14, N15 2.17, N17 2.18", "Al6": "N17 1.80, N16 1.85, N20 1.85", "H125": "H126 0.77", "H126": "H125 0.77"}, "bader_charges_e": {"Ga3": 0.65, "Al6": 2.48, "H125": -0.08, "H126": 0.02}, "gap_eV": {"r²SCAN+rVV10": 1.24, "HSE06-D3(BJ)": 1.77}, "dipole_e_Å": 0.75}, {"state": "the surface after the step", "is": "a minimum", "bonded_neighbours_Å": {"Ga3": "N13 2.15, N17 2.18, N15 2.19", "Al6": "N17 1.79, N16 1.84, N20 1.84"}, "bader_charges_e": {"Ga3": 0.66, "Al6": 2.44}, "gap_eV": {"r²SCAN+rVV10": 1.17, "HSE06-D3(BJ)": 1.67}, "band_edges_from_the_vacuum_eV": {"r²SCAN+rVV10": {"highest_filled": -5.08, "lowest_empty": -3.91}, "HSE06-D3(BJ)": {"highest_filled": -5.24, "lowest_empty": -3.57}}, "dipole_e_Å": 0.64}, {"state": "the leaving gas", "is": "a molecule of H₂", "lengths_Å": {"H125–H126": 0.74}, "stiff_vibrations_per_cm": [4430], "bonded_neighbours_Å": {"H125": "H126 0.74", "H126": "H125 0.74"}, "bader_charges_e": {"H125": 0.0, "H126": 0.0}, "homo_lumo_gap_eV": {"r²SCAN+rVV10": 10.91, "HSE06-D3(BJ)": 11.48}}]}, "structures": {"about": "Positions in Å of the reacting groups and the atoms that hold them, with the vacuum along +z. The slab is periodic in its plane, so two bonded atoms may be printed a cell apart. The minima and saddles are r²SCAN+rVV10's.", "the path's start": "Ga3 0.94 1.61 16.52; Al6 3.65 3.18 16.44; N13 1.81 0.00 15.76; N15 -0.90 1.57 15.76; N16 4.58 1.64 15.76; N17 1.87 3.18 15.77; N20 4.58 4.72 15.76; H125 3.66 3.18 18.03; H126 0.90 1.59 18.07", "the saddle": "Ga3 0.99 1.61 16.85; Al6 3.62 3.17 16.15; N13 1.80 -0.03 15.75; N15 -0.89 1.56 15.80; N16 4.57 1.63 15.77; N17 1.87 3.23 15.71; N20 4.58 4.72 15.79; H125 3.55 3.12 18.11; H126 2.90 2.66 18.03", "the path's end": "Ga3 0.99 1.60 16.88; Al6 3.63 3.18 16.11; N13 1.80 -0.03 15.76; N15 -0.89 1.56 15.80; N16 4.58 1.63 15.77; N17 1.87 3.23 15.73; N20 4.59 4.73 15.78; H125 3.84 3.32 18.16; H126 3.18 2.92 18.14"}, "run_times": ["relaxations with the learned potential PET-MAD and D3(BJ) (126 atoms): 46 s on 8 vCPUs (AMD EPYC).", "search for the step's paths with the learned potential PET-MAD and D3(BJ) (126 atoms): 393 s on 16 vCPUs (Intel Xeon).", "r²SCAN+rVV10 relaxation in our DFT code, with the learned potential PET-MAD choosing the steps, 3 runs (124 to 126 atoms): 96 to 356 s each on 16 vCPUs (AMD EPYC, AMD EPYC 9755, Intel Xeon).", "r²SCAN+rVV10 single point in our DFT code, with a search for lower electronic states, 7 runs (124 to 126 atoms): 222 to 887 s each on 16 vCPUs (Intel Xeon).", "r²SCAN+rVV10 search for saddles and their ends in our DFT code, with the learned potential PET-MAD choosing the steps (126 atoms): 2,217 s on 16 vCPUs (Intel Xeon).", "r²SCAN+rVV10 relaxation of a molecule in our DFT code, with the learned potential PET-MAD choosing the steps (2 atoms): 21 s on 8 vCPUs (Intel Xeon).", "r²SCAN+rVV10 single point of a molecule in our DFT code, with a search for lower electronic states (2 atoms): 49 s on 8 vCPUs (Intel Xeon).", "rev-vdW-DF2 single point of a molecule in our DFT code, with a search for lower electronic states (2 atoms): 21 s on 8 vCPUs (Intel Xeon).", "RPBE single point of a molecule in our DFT code, with a search for lower electronic states (2 atoms): 12 s on 8 vCPUs (Intel Xeon).", "HSE06-D3(BJ) single point of a molecule in our DFT code, with a search for lower electronic states (2 atoms): 25 s on 8 vCPUs (Intel Xeon).", "rev-vdW-DF2 single point in our DFT code, with a search for lower electronic states (126 atoms): 134 s on 16 vCPUs (Intel Xeon).", "RPBE single point in our DFT code, with a search for lower electronic states (126 atoms): 276 s on 16 vCPUs (Intel Xeon).", "HSE06-D3(BJ) single point in our DFT code, with a search for lower electronic states (126 atoms): 1,380 s on 16 vCPUs (Intel Xeon).", "rev-vdW-DF2 single points on 3 structures in our DFT code, with a search for lower electronic states (126 atoms): 453 s on 16 vCPUs (Intel Xeon).", "RPBE single points on 3 structures in our DFT code, with a search for lower electronic states (126 atoms): 553 s on 16 vCPUs (Intel Xeon).", "HSE06-D3(BJ) single points on 3 structures in our DFT code, with a search for lower electronic states (126 atoms): 2,794 s on 16 vCPUs (Intel Xeon).", "r²SCAN+rVV10 force constants by finite differences in our DFT code, 4 runs (124 to 126 atoms): 830 to 1,653 s each on 16 vCPUs (AMD EPYC, Intel Xeon).", "r²SCAN+rVV10 force constants by finite differences in our DFT code (2 atoms): 57 s on 8 vCPUs (Intel Xeon)."]}